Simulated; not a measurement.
{"formula": "Sc2Te2S2O13", "space_group": "P-1", "property": "band gap under pressure", "method": {"name": "r²SCAN, from cells of slightly less and more volume with the shape and atoms relaxed, at 0 K", "program": "dft", "known_error": "In our tests of r²SCAN on nine mostly stiff crystals without moments, the gap's dE/d ln V was on average 1.0 eV from the measured one and its dE/dP 7 meV per GPa, though a soft crystal's error per GPa can be many times that."}, "notes": ["The slopes leave out spin–orbit coupling, which can change them.", "The remaining notes are on the crystal's structure and ground state.", "The gap in r²SCAN is typically 20 to 30% too narrow, by our tests."], "values": {"gap_slope_with_pressure_meV_per_GPa": -48.1, "gap_slope_with_log_volume_eV": 1.88, "least_direct_gap_slope_with_log_volume_eV": 1.67, "hydrostatic_bulk_modulus_GPa": 39.2}, "structure": {"cell": {"a": 5.188, "b": 7.994, "c": 12.943, "alpha": 89.32, "beta": 87.74, "gamma": 72.41}, "sites": [["Sc", "2i", 0.0925, 0.2326, 0.3809], ["Sc", "2i", 0.2317, 0.2271, 0.8743], ["Te", "2i", 0.4382, 0.5772, 0.3697], ["Te", "2i", 0.4573, 0.4416, 0.1185], ["S", "2i", 0.1155, 0.0836, 0.1278], ["S", "2i", 0.2679, 0.0746, 0.6207], ["O", "2i", 0.0452, 0.1917, 0.2232], ["O", "2i", 0.1069, 0.9873, 0.8938], ["O", "2i", 0.116, 0.5931, 0.1335], ["O", "2i", 0.1516, 0.9356, 0.5944], ["O", "2i", 0.1443, 0.1648, 0.717], ["O", "2i", 0.1517, 0.2022, 0.0439], ["O", "2i", 0.2093, 0.2097, 0.5374], ["O", "2i", 0.2503, 0.5686, 0.5717], ["O", "2i", 0.2987, 0.3977, 0.3352], ["O", "2i", 0.3692, 0.9412, 0.1407], ["O", "2i", 0.3879, 0.4042, 0.9598], ["O", "2i", 0.4114, 0.4179, 0.7693], ["O", "2i", 0.4374, 0.9968, 0.3692]], "relaxed_in": "r²SCAN", "starting_structure": "a guess, made by putting other elements into another crystal's structure, and relaxing or resizing it with learned potentials"}, "ground_state": {"method": "r²SCAN", "program": "dft", "energy_above_hull_meV_per_atom": 0, "band_gap_eV": 4.21, "band_gap_with_spin_orbit_eV": 4.16, "magnetic_order": "none"}, "notes_on_the_results": {"notes": ["With 2% less and more volume (steps of 0.02 in ln V), and the shape and atoms relaxed, the pressure changes by +0.86 and −0.70 GPa, which is a bulk modulus of 39.2 GPa. Each 1% of volume changes a by 0.36%, b by 0.21% and c by 0.37%, and the angles too.", "The r²SCAN gap changes by −38 meV when squeezed and by +38 meV when stretched, so dE/d ln V is 1.88 eV and dE/dP is −48.1 meV per GPa.", "The least direct gap changes by −34 meV when squeezed and by +33 meV when stretched, so its dE/d ln V is 1.67 eV and its dE/dP is −42.6 meV per GPa."]}, "run_times": {"this_property": ["r²SCAN relaxation in a fixed cell, 11 runs (38 atoms, 96 k-points): from 47 s (4 steps) to 3.6 min (8 steps) on 16 vCPUs, summing to 25 min.", "r²SCAN single point with band energies, 3 runs (38 atoms, 24 k-points): from 19 s (bands at 58 k-points) to 66 s (bands at 48 k-points) on 16 vCPUs (Intel Xeon), summing to 2.1 min.", "Together these used 7.4 vCPU-hours."]}}